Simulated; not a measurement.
{"formula": "ZrFe5P3", "space_group": "Pnma", "property": "altermagnetism and spin splitting", "method": {"name": "r²SCAN", "program": "The DFT code and BoltzTraP2 26.3.1", "known_error": "Its classing of a given order agreed with a second analysis for all 137 antiferromagnets in our tests, and r²SCAN overstated the largest splitting by 40% in the one metal that we set against photoemission (Yang et al., arXiv:2405.12575)."}, "notes": ["Those differ slightly, which adds to the error of any difference between the runs, and can by itself fail a check.", "In the calculated order, spins are parallel out to 2.46 Å, and opposed in all of the Fe2–Fe3 pairs at 2.57 Å and in none of the Fe1–Fe4 pairs at 2.59 Å. An element's sites are numbered as they come in the structure. The real crystal's pattern can be another.", "The remaining notes are on the crystal's structure and ground state.", "r²SCAN puts the magnetic metals Cr, Fe and Co too low in energy beside many of their compounds, so one that has been made can seem unstable, most of all where that element is among its competing phases.", "r²SCAN can give a metal moments that are too large, or that the real one lacks, and can choose the wrong order."], "caution": "The crystal's structure or ground state is in some doubt; see the notes after the results.", "structure": {"cell": {"a": 11.786, "b": 3.591, "c": 10.334}, "sites": [["Zr", "4c", 0.2032, 0.25, 0.076], ["Fe", "4c", 0.1782, 0.25, 0.7777], ["Fe", "4c", 0.2033, 0.25, 0.3691], ["Fe", "4c", 0.4303, 0.25, 0.961], ["Fe", "4c", 0.4899, 0.25, 0.5934], ["Fe", "4c", 0.4857, 0.25, 0.2057], ["P", "4c", 0.1158, 0.25, 0.5698], ["P", "4c", 0.3745, 0.25, 0.7592], ["P", "4c", 0.3957, 0.25, 0.4066]], "relaxed_in": "r²SCAN", "starting_structure": "a calculated one from the Materials Cloud three-dimensional crystals database, as copied in the data set Massive Atomic Diversity"}, "values": {"is_altermagnet": true, "largest_spin_moment_within_a_sphere_μB": 2.76, "wave_type": "d", "mean_splitting_in_the_top_1_eV_of_filled_states_eV": 0.011, "mean_splitting_in_the_bottom_1_eV_of_empty_states_eV": 0.011, "largest_splitting_in_those_filled_states_eV": 0.112, "largest_spin_polarisation_of_a_current_percent": 24, "is_clearly_below_other_sorts_of_order": false}, "ground_state": {"method": "r²SCAN", "program": "dft", "energy_above_hull_meV_per_atom": 15, "magnetic_order": "antiferromagnetic"}, "notes_on_the_results": {"notes": ["It is an altermagnet, of d-wave type. No translation or inversion takes one spin's atoms to the other's, but a twofold screw rotation does. So the two spins' bands are split, with a sign that changes across two surfaces through Γ. Of the orders that were searched, the best that isn't an altermagnet lies 4.5 meV per magnetic atom higher. That compares the best order of each sort on the structure and k-points of the search's rougher runs, and so leaves out what each gains by relaxing. An order that alternates from cell to cell is no altermagnet. For each of the 7 distinct ways to double the cell, the one that is most like this order was also run, with no atom moved from this order's own relaxed structure. The one that alternates across the (001) planes couldn't be compared, since a run failed or didn't keep the moments. So the altermagnet isn't ranked against other sorts of order.", "The splittings leave out spin–orbit coupling, and are between each band and the same band of the other spin at its k-point. A mean splitting is over a mesh of 251 k-points that is skewed to keep off the planes where symmetry allows no splitting. The largest splitting found in the top 1 eV of the filled states is 0.11 eV, between −0.03 and +0.08 eV from the Fermi level, at a point near k = (0.25, 0.08, 0.2). Bands are paired in order of energy, which understates a splitting where they cross. By BoltzTraP2, at 300 K and with one relaxation time for both spins, a current is polarised by up to 24%, one way roughly along [1 0 1] and the other way roughly along [1 0 −1]. Here k is in the reciprocal axes of the conventional cell.", "The remaining notes are on the crystal's structure and ground state.", "The crystal lies 15 meV per atom above another structure of this formula, one from our own calculations in space group P2_1/m.", "In its magnetic order, a distortion shifts atoms by up to 0.06 Å, which is averaged out in the structure that is given."]}, "run_times": {"this_property": ["r²SCAN single point with band energies (36 atoms, 224 k-points, bands at 125 k-points, spin-polarised): 6.9 min on 16 vCPUs (AMD EPYC).", "BoltzTraP2, band interpolation and Boltzmann transport for one spin (36 atoms, 18 bands, 147 irreducible k-points): 3 s on 16 vCPUs (AMD EPYC).", "r²SCAN single point, 4 runs (spin-polarised): from 2.3 min (36 atoms, 96 k-points) to 5.4 min (72 atoms, 48 k-points) on 16 vCPUs (AMD EPYC), summing to 17 min.", "r²SCAN single point, 4 runs (72 atoms, 48 k-points, spin-polarised): 19 to 27 min each on 16 vCPUs (AMD EPYC), summing to 89 min.", "Together these used 30 vCPU-hours."]}}